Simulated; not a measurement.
{"series": "A molecule breaks one of a surface atom's bonds (the etchant: HCl; the proton's relay: none; the surface: amorphous Si₂N₂O with 1.7 NH₂, 3.4 OH and 3.4 NH per nm²; the site: 2; the atom's end groups: (NH₂); the atom's bonds to the solid: 3; the kind of bond: one to the solid)", "what_changes": "the bond", "about": "These values are gathered from the members' own records, and the series may have further members that aren't given here. A pair of members is compared in the methods that have both. The methods disagree on it if two put it in opposite orders, each by more than any stated margin, and it's otherwise too close to tell if one is within that margin. Signs are counted likewise. A percentage is null where the mean size is within the margin. Agreement between methods doesn't show that they're right.", "quantities": [{"quantity": "the adsorption energy, in eV"}, {"quantity": "the reaction energy, in eV", "methods_and_checks": ["Plane-wave PAW DFT on slabs in VASP 6.6.1, with no zero-point terms. A learned potential proposed the structures, r²SCAN+rVV10 converged them, and any other method is a single point on those. Where 17 saddles from the same search were set against experiments, mostly for small molecules on silicon and metals, r²SCAN+rVV10's energy from the gas was off by 0.38 eV on average (70% of their mean size), and too low in 16. Against seven measured activation energies of eliminations from silanes, halodisilanes and germanes in the gas, r²SCAN+rVV10 with zero-point terms was off by 0.18 eV on average (8%), and missed our mark on the changes between like reactions (0.28 eV off, or about 100% of their mean size). On those molecules ωB97M-V (7%) and CCSD(T) (5%) met our marks. The highest step of one atom's removal didn't predict the measured activation energies of eight whole etches of Si and SiO₂, and missed our mark. Three of those, all by halogens or their atoms, had a stage for which no path to a stable product was found, and the other five were off by 0.8 eV on average (about 80%). These checks, and any counts of repeated searches, are from calculations in our DFT code, another code. The quickest 26 of 28 steps that were searched afresh in both codes had the same sort of outcome, though in one a search found only a part of the path. Their r²SCAN+rVV10 barriers and other energies differed by a mean 0.018 eV (under 2%), and by at most 0.05 eV but for two reaction energies (0.13 and 0.28 eV), whose searches probably found different products. The other 2 weren't compared. RPBE has no dispersion term, so can put a state that dispersion binds, as it does a large adsorbed molecule, far too high. The methods' agreement is therefore also counted without it."], "agreement": {"margin": 0.03, "all methods but RPBE": {"on_each_pair's_order": {"agree": 1, "disagree": 0}}, "all methods": {"on_each_pair's_order": {"agree": 0, "disagree": 0, "too_close_to_tell": 1}}, "HSE06-D3(BJ) against r²SCAN+rVV10": {"on_each_pair's_order": {"agree": 1, "disagree": 0}, "mean_difference": 0.03, "mean_absolute_difference_as_percent_of_the_mean_size": 28.6}, "rev-vdW-DF2 against r²SCAN+rVV10": {"on_each_pair's_order": {"agree": 1, "disagree": 0}, "mean_difference": 0.06, "mean_absolute_difference_as_percent_of_the_mean_size": 57.1}, "RPBE against r²SCAN+rVV10": {"on_each_pair's_order": {"agree": 0, "disagree": 0, "too_close_to_tell": 1}, "mean_difference": 0.675, "mean_absolute_difference_as_percent_of_the_mean_size": 642.9}}}]}